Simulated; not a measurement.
{"formula": "Ba4CaMg5", "space_group": "P4/mmm", "property": "orbital make-up of the electronic states", "method": {"name": "r²SCAN, with Löwdin's projections of the states", "program": "our DFT code", "known_error": "In our tests on 61 crystals, our DFT code and VASP agreed within 0.05 eV on a centre and 1 point on a share nine times in ten, but another choice of orbitals often changes a share by 10 to 60% of itself, and typically moves a centre by 0.1 eV, or by 0.3 for an early metal's d and 0.7 for a metal's p."}, "notes": ["Our DFT code projects the states on free atoms' orbitals, made orthogonal by Löwdin's method, and our own script averages over energy, so counts and shares are approximate.", "A shell's centre is the mean energy of the middle 80% of its filled states, over all its element's atoms, and its marks are the means around their 10% and 90% points. Its count includes its share of the bonds, so a formally empty shell has one too.", "Energies are from the Fermi level, and states are counted down to −17 eV. A shell may have gaps between its marks, so its centre is a mean and needn't be a level. Weight in a distant band can pull a mark far out, and the centre too.", "Densities of states are of both spins, and are converged to about 5%, except beside narrow peaks and in dips. Those at the Fermi level are averaged over about 0.1 eV, so beside a steep edge they take in its tail.", "The rest of the states lies in shells that aren't named, such as most elements' outer s, or in no orbital, as between the atoms. Most metals' empty p shells aren't projected on, so their neighbours' counts and shares take in part of that weight.", "The empty d shells of Ba and Ca are projected on for the shares, and not for the counts.", "The d shells of Ba and Ca are wide enough to take in part of the neighbours' states, so their weight at the Fermi level can be too high.", "These states are calculated without spin–orbit coupling, which would split Ba 5p."], "structure": {"cell": {"a": 4.284, "c": 21.646}, "sites": [["Ba", "2g", 0, 0, 0.1881], ["Ba", "2g", 0, 0, 0.3962], ["Ca", "1a", 0, 0, 0], ["Mg", "1d", 0.5, 0.5, 0.5], ["Mg", "2h", 0.5, 0.5, 0.0792], ["Mg", "2h", 0.5, 0.5, 0.2925]], "relaxed_in": "r²SCAN", "starting_structure": "a calculated one from the Alexandria database"}, "values": {"filled_shells": {"Ba 5p": {"electrons_per_atom": 6.0, "centre_eV": -14.24, "lower_mark_eV": -14.4, "upper_mark_eV": -14.1}}, "states_at_the_fermi_level_per_eV_per_atom": 0.78, "mean_states_per_eV_per_atom_in_ranges_from_the_fermi_level": {"−1.5 to 0 eV": 0.66, "−0.3 to 0 eV": 0.96, "0 to 0.3 eV": 0.81, "0 to 1.5 eV": 0.76}, "shares_at_the_fermi_level_percent": {"Ba 5d": 55, "Ca 3d": 9, "the rest": 36}, "states_at_the_fermi_level_per_eV_per_atom_of_its_element": {"Ba 5d": 1.06, "Ca 3d": 0.72}}, "ground_state": {"method": "r²SCAN", "program": "our DFT code", "energy_above_hull_meV_per_atom": 32, "magnetic_order": "none"}, "notes_on_the_results": {"notes": ["Within 1.5 eV of the Fermi level the density of states, per eV and atom and averaged over about 0.1 eV, is highest (1.14) at −0.45 eV. It stays above half of that from −0.83 to +1.03 eV. Within 1.5 eV of the Fermi level it is lowest (0.24) at the lower end of that range."]}, "run_times": {"this_property": ["Our DFT code, r²SCAN single point with density of states, 2 runs (10 atoms, 192 k-points, 675-point k-mesh for the density of states): 16 to 17 s each on 16 vCPUs (AMD EPYC).", "Of these, the runs added for the analysis of the shells (methods run: r²SCAN) used 4.5 vCPU-minutes.", "Of these, the runs added for the analysis of the Fermi level (methods run: r²SCAN) used 4.3 vCPU-minutes.", "A calculation may also rest on runs that weren't added for it."]}}